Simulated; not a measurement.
{"material": "Fd-3m Bi₂Ru₂O₇(111) on P-3m1 TiTe₂(0001)", "family": "joints between two conductors", "design": {"substrate": "TiTe2", "film": "Bi2Ru2O7", "fit": 1}, "method": "One abrupt interface between two stoichiometric slabs in vacuum, at 0 K, with the film strained to the substrate. Indices are on the axes of each space group's standard setting. Each crystal was relaxed beforehand in r²SCAN+rVV10 in VASP. The learned potential PET-MAD ranked its faces and endings, and with D3 chose the arrangement, and but for magnetic metals and some other magnets set the film's thinning and inner displacements and each slab's far face, which DFT holds as they are. r²SCAN+rVV10 in our DFT code (PAW, 480 eV, dipole correction) relaxed up to 6 Å on each side of the interface, and the same atoms of each slab alone, for up to three pairs of endings. The values are those of the pair with the highest work of separation less the cost of its two cuts, which is the potential's less what the bare slabs gain in DFT.", "check_against_measurements": {"summary": "The works were compared with published values for 30 pairs. The 6 pairs of solid elements, whose values rest on estimated surface energies, were 0.27 J/m² off (root mean square), but the 24 of a metal on a carbide, nitride or boride, mostly measured as liquid drops and then raised by 28% (the median by which the solid metals' calculated surface energies exceed their liquids' measured surface tensions), were 1.3 J/m² too high on average, and their differences hardly beat predicting none (1.15 against 1.26 J/m²). The work functions of 41 faces, nearly all of elements, were 0.31 eV off, and 0.11 eV too low on average. Works between other compounds, and the distance, are unchecked. About a fifth of the library was added after this comparison: most of its magnets, ordered alloys and semimetals, every crystal of over 24 atoms, and those with Pr, Nd or a noble gas.", "properties": {"work of separation": {"bar": "missed, with an error in a change of 1.18 J/m², against a bar of 0.45 and 1.44 for predicting no change", "least_change_taken_as_resolved": "1.45 J/m²"}, "contact potential": {"bar": "missed, with an error in a change of 0.41 eV, against a bar of 0.30 and 0.82 for predicting no change", "least_change_taken_as_resolved": "0.45 eV"}}}, "warnings": ["Nothing tests how far the two crystals would react in time, or whether this interface could be grown. Other faces, endings or oxygen contents can give very different values."], "caution": "Some of these results are doubtful; see the notes after them.", "substrate": {"formula": "TiTe2", "space_group": "P-3m1", "lattice_lengths_A": [3.782, 3.782, 6.66], "face": "(0001)", "cells_in_the_ending": 1, "outer_planes_before_relaxing": "Te, Ti at 1.7 Å", "on_the_relaxed_bare_face": "each element's outermost atom lies at a depth of 0.0 Å for Te and 1.7 Å for Ti", "bare_work_function_eV": 5.02}, "film": {"formula": "Bi2Ru2O7", "space_group": "Fd-3m", "lattice_lengths_A": [10.266, 10.266, 10.266], "face": "(111)", "cells_in_the_ending": 1, "outer_planes_before_relaxing": "O₃, BiRu₃ at 0.5 Å, O₃ at 0.9 Å, O₄ at 2.5 Å", "on_the_relaxed_bare_face": "each element's outermost atom lies at a depth of 0.0 Å for O, 0.1 Å for Bi and 0.3 Å for Ru", "note": "The lattice lengths are the unstrained crystal's, and the bare levels the strained film's.", "bare_work_function_eV": 3.82}, "fit": "1 cell of Bi₂Ru₂O₇(111) on 4 of TiTe₂(0001), with [01-1] along [11-20], in 49.6 Å² and 68 atoms; the film is strained by +4.2% and +4.2% in the plane and −2.1% along its normal", "values": {"work_of_separation_J_per_m2": 0.74, "shortest_distance_across_A": 2.88, "contact_potential_eV": -1.21}, "standard_errors": {}, "definitions": {"work_of_separation_J_per_m2": "The energy to part the interface into two relaxed slabs, with the film still strained.", "shortest_distance_across_A": "The shortest distance between an atom of the substrate and one of the film.", "contact_potential_eV": "The film's work function less the substrate's, on the bare faces that join."}, "search": ["the learned potential PET-MAD, with D3's dispersion, relaxed 32 placings of 2 pairs of endings, and has a work of separation of 0.91 J/m² for this one", "TiTe₂ ends, before relaxing and in one cell of its face, in Te, Ti at 1.7 Å", "Bi₂Ru₂O₇ ends, before relaxing and in one cell of its face, in O₃, BiRu₃ at 0.5 Å, O₃ at 0.9 Å, O₄ at 2.5 Å"], "other_endings": ["in the same DFT with Bi₂Ru₂O₇ ending in O₄, Bi₃Ru at 1.0 Å, O₄ at 2.0 Å, which ranks 0.29 J/m² behind: contact potential +0.43 eV and work of separation 0.47 J/m², with a bare work function of 5.46 eV for Bi₂Ru₂O₇ and O–Te nearest across (its joined cell's furthest atom, of Bi, moved 0.29 Å; less sure, for a slab that may have changed form)"], "bonding": "shortest distance across 2.88 Å (Ru–Te, the film's atom first); contacts within 1.17 times their covalent radii and 0.7 Å of both atoms' shortest: Ru–Te 6.1 per nm² at 2.88–2.90 Å, Bi–Te 2.0 per nm² at 3.08 Å", "structure": {"cell_A": [[7.565, 0.0, 0.0], [-3.782, 6.551, 0.0], [0.0, 0.0, 35.84]], "symbols": "Te Ti Te Te Ti Te Te Ti Te Te Ti Te Te Ti Te Te Ti Te Te Ti Te Te Ti Te O O O O Bi Bi Bi Ru O O O O O O O Bi Ru Ru Ru O O O O O O O Bi Bi Bi Ru O O O O O O O Bi Ru Ru Ru O O O", "substrate_atoms": 24, "positions_from_the_learned_potential_A": [[1.88, 1.09, 6.6], [3.77, 6.54, 8.32], [-0.01, 2.18, 10.03], [1.87, 1.12, 13.21], [7.5, 0.01, 14.86], [-0.06, 2.16, 16.63], [-0.01, 4.36, 6.6], [5.66, 3.26, 8.32], [-1.9, 5.46, 10.03], [0.01, 4.34, 13.21], [5.64, 3.23, 14.85], [-1.88, 5.47, 16.38], [5.67, 1.09, 6.6], [-0.01, 6.54, 8.32], [3.77, 2.18, 10.03], [5.67, 1.09, 13.12], [3.82, 0.02, 14.82], [3.8, 2.15, 16.65], [3.78, 4.36, 6.6], [1.88, 3.26, 8.32], [1.88, 5.46, 10.03], [3.74, 4.35, 13.21], [1.88, 3.27, 14.98], [1.86, 5.5, 16.64], [-1.93, 3.66, 29.09], [-0.58, 6.1, 29.12], [-3.46, 6.1, 29.24], [1.31, 3.11, 28.87], [1.46, 5.24, 28.13], [3.17, 1.64, 28.46], [-0.49, 2.44, 28.05], [-2.2, 5.37, 28.26], [4.99, 0.88, 27.52], [1.82, 0.56, 27.16], [4.22, 4.63, 27.01], [-0.44, 4.5, 27.14], [0.42, 2.45, 25.6], [1.79, 5.0, 25.77], [3.32, 2.34, 25.64], [5.12, 1.02, 25.32], [1.74, 1.09, 25.22], [-0.03, 4.26, 25.2], [3.75, 4.35, 25.24], [-0.43, 6.32, 24.8], [-1.96, 3.67, 24.71], [-3.42, 6.25, 24.71], [1.85, 1.52, 23.33], [3.2, 4.21, 23.39], [0.27, 4.03, 23.3], [5.48, 1.02, 22.97], [-1.75, 3.21, 22.35], [3.56, 6.32, 22.48], [3.59, 0.15, 22.18], [1.79, 3.24, 22.35], [-2.1, 5.36, 21.55], [1.82, 5.05, 21.42], [0.24, 2.37, 21.4], [3.36, 2.32, 21.42], [4.19, 0.27, 19.88], [5.57, 2.86, 19.75], [7.13, 0.15, 19.7], [-2.42, 5.26, 19.41], [1.75, 5.39, 19.5], [3.65, 2.15, 19.49], [0.05, 2.23, 19.47], [3.3, 4.12, 19.24], [1.84, 1.6, 19.23], [0.43, 4.07, 19.23]], "relaxed_positions_A": [[1.88, 1.09, 6.6], [3.77, 6.54, 8.32], [-0.01, 2.18, 10.03], [1.85, 1.1, 13.3], [7.49, 0.0, 14.94], [-0.08, 2.15, 16.71], [-0.01, 4.36, 6.6], [5.66, 3.26, 8.32], [-1.9, 5.46, 10.03], [-0.02, 4.33, 13.3], [5.62, 3.21, 14.92], [-1.91, 5.42, 16.47], [5.67, 1.09, 6.6], [-0.01, 6.54, 8.32], [3.77, 2.18, 10.03], [5.64, 1.07, 13.22], [3.78, 0.01, 14.92], [3.77, 2.15, 16.74], [3.78, 4.36, 6.6], [1.88, 3.26, 8.32], [1.88, 5.46, 10.03], [3.72, 4.33, 13.3], [1.86, 3.26, 15.04], [1.85, 5.49, 16.71], [-1.91, 3.7, 29.19], [-0.56, 6.14, 29.22], [-3.44, 6.15, 29.33], [1.33, 3.15, 28.97], [1.48, 5.28, 28.23], [3.19, 1.68, 28.55], [-0.47, 2.48, 28.15], [-2.18, 5.41, 28.36], [5.01, 0.92, 27.62], [1.84, 0.6, 27.26], [4.24, 4.67, 27.11], [-0.42, 4.54, 27.24], [0.44, 2.49, 25.7], [1.81, 5.04, 25.87], [3.34, 2.38, 25.74], [5.14, 1.07, 25.42], [1.76, 1.13, 25.31], [-0.01, 4.3, 25.3], [3.76, 4.39, 25.34], [-0.41, 6.36, 24.89], [-1.94, 3.71, 24.8], [-3.4, 6.29, 24.8], [1.75, 1.53, 23.4], [3.3, 4.21, 23.46], [0.27, 4.08, 23.39], [5.54, 1.15, 23.08], [-1.81, 3.31, 22.5], [3.68, 6.48, 22.64], [3.71, 0.13, 22.24], [1.78, 3.29, 22.44], [-2.04, 5.53, 21.66], [1.8, 5.07, 21.5], [0.22, 2.43, 21.49], [3.38, 2.36, 21.51], [4.11, 0.24, 19.96], [5.6, 2.74, 19.82], [7.09, 0.24, 19.81], [-2.31, 5.78, 19.51], [1.8, 5.36, 19.61], [3.72, 2.24, 19.63], [-0.06, 2.29, 19.59], [3.36, 4.19, 19.36], [1.81, 1.53, 19.38], [0.52, 4.03, 19.33]], "largest_force_eV_per_A": 0.079}, "notes_on_the_results": {"warnings": ["In the joined cell, through much of the slab of Bi₂Ru₂O₇, some distances between neighbours have changed by about 0.4 Å beyond any strain, so it may no longer have the structure that is named."]}, "run_times": ["structure search with the learned potential PET-MAD and D3 (68 atoms): 226 s on 16 vCPUs (AMD EPYC).", "r²SCAN+rVV10 relaxation of a slab in our DFT code, 5 runs (24 to 68 atoms): 28 to 704 s each on 16 vCPUs (AMD EPYC, Intel Xeon).", "r²SCAN+rVV10 single point of a slab in our DFT code, 5 runs (24 to 68 atoms): 29 to 198 s each on 16 vCPUs (AMD EPYC, Intel Xeon)."]}